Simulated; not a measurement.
{"material": "Ba₀.₅Ca₀.₅ZrO₃/BiYO₃ on Ba₀.₅Ca₀.₅ZrO₃(001)", "family": "junctions of perovskite oxides", "design": {"substrate": "Ba0.5Ca0.5ZrO3", "face": "001", "first": "Ba0.5Ca0.5ZrO3", "second": "BiYO3"}, "junction": "Ba₀.₅Ca₀.₅ZrO₃/BiYO₃ on Ba₀.₅Ca₀.₅ZrO₃(001)", "structure": "perovskite", "substrate": "Ba₀.₅Ca₀.₅ZrO₃", "face": "(001)", "method": {"program": "dft", "version": "0.2.0 for most permittivities and relaxations of superlattices", "settings": "PAW at 520 eV. Each layer is relaxed in r²SCAN as a strained bulk crystal. Its band edges are those of a dielectric-dependent hybrid, which is PBE0 with its share of exact exchange set once to the inverse of the layer's electronic permittivity in r²SCAN. r²SCAN adds the shifts from a finer k-mesh and from spin–orbit coupling. The potentials at the atoms of an r²SCAN superlattice line up the two layers, whose middles are held while the interfaces relax, and the barriers are the mean of its two interfaces'."}, "check_against_measurements": {"summary": "The barrier for holes was compared with five measured junctions (Schafranek et al., 2011; Treske et al., 2015; Baniecki et al., 2017; Kim et al., 2019; Hoffmann et al., 2026), which are too few for a verdict. Two of the five are photoemission values that their authors think 0.3 and 0.4 eV too small, and two more junctions were left out since laboratories disagree. Its mean error was 0.58 eV in a value, more than the measured values' mean size of 0.34 eV, and 0.43 eV in a change between two junctions, which beats predicting no change (0.73 eV) only through one of the five. Two barriers calculated as 1.1 eV were measured as 0.16 and 0.30 eV, and one calculated as −0.54 eV as 0.15 eV. HSE06, which hadn't been chosen beforehand, did better on the same five, with 0.37 eV in a value and 0.16 eV in a change. The barrier for electrons did worse than predicting no change, with a mean error of 1.2 eV on six junctions, whose values were derived from valence offsets and gaps, or from tunnelling fits that their authors call underestimates (Kim et al., 2017 and 2019; Cho et al., 2021). Alloys and the gaps are unchecked.", "properties": {"barrier for holes": {"bar": "missed, with too few cases, an error in a change of 0.43 eV, against a bar of 0.35 and 0.73 for predicting no change, and an error in a value of 0.58 eV, against a bar of 0.17", "least_change_taken_as_resolved": "0.75 eV"}}, "failed": {"barrier for electrons": "an error in a change of 0.83 eV, against a bar of 0.13 and 0.27 for predicting no change"}}, "warnings": "An alloy is one small ordered cell, the interfaces are undoped, and the atoms don't vibrate. Whether a layer could be grown, or would relax its strain, separate or take another structure, is untested. Each bulk layer keeps a centre of inversion, so a ferroelectric is calculated unpolarised. The superlattice's free planes can polarise. In five junctions with a titanate, barring their moves in the plane changed the r²SCAN line-up by up to 0.05 eV. Relaxed in the DFT code's r²SCAN, eleven alloys' lattice constants lay from 0.1% below to 0.8% above the interpolated ones, so an alloy's strains can be out by that much. Two B cations in equal amounts are in rock-salt order, whose gap may be far from a random alloy's. The layers share an AO plane at one interface and a BO₂ plane at the other, and the barriers are the mean of the two. Those planes leave no charge even where the cations' valences differ, so any electron gas is left out.", "definitions": "The barrier for electrons is the second layer's conduction edge less the first's, and that for holes is the first's valence edge less the second's. Of the four methods, the last is the result, and the only one that the check against measurements speaks of. The substrate only sets the lattice in the plane. Strain is positive under tension, against a lattice that in an alloy is interpolated linearly between calculated ones.", "barriers_from_the_first_layer_into_the_second_eV": {"r²SCAN": {"electrons": 0.217, "holes": -1.092}, "HSE06": {"electrons": 0.104, "holes": -1.385}, "dielectric-dependent hybrid": {"electrons": -0.001, "holes": -1.533}, "that hybrid with spin–orbit coupling": {"electrons": -0.455, "holes": -1.507}}, "calculated_alignment": "straddling (type I)", "layers": [{"material": "Ba₀.₅Ca₀.₅ZrO₃", "is_an_ordered_model_of_an_alloy": true, "strains_along_the_cell_vectors_in_the_plane_percent": [0.0, 0.0], "principal_strains_in_the_plane_percent": [0.0, 0.0], "strain_along_the_growth_percent": 0.82, "mean_bonds_A": {"Zr–O": 2.107}, "mean_B_O_B_angles_degrees": {"in the plane": 156.4, "across the plane": 155.7}, "electronic_permittivity_r2scan": 4.39, "share_of_exact_exchange": 0.228, "orbitals_of_the_edges_r2scan": {"valence": {"O 2p": 0.991}, "conduction": {"O 2p": 0.032, "Zr 4d": 0.967}}, "gap_eV": {"r²SCAN": 4.011, "HSE06": 5.005, "dielectric-dependent hybrid": 5.558, "that hybrid with spin–orbit coupling": 5.555}, "structure_before_relaxing_A": {"symbols": ["O", "O", "O", "O", "O", "O", "O", "O", "O", "O", "O", "O", "Zr", "Zr", "Zr", "Zr", "Ba", "Ca", "Ba", "Ca"], "cell": [[5.809, 0.0, 0.0], [0.0, 5.809, 0.0], [0.0, 0.0, 8.215]], "positions": [[1.307025, 1.597475, -0.205379], [4.211525, 1.307025, 0.205379], [1.597475, 4.501975, -0.205379], [4.501975, 4.211525, 0.205379], [0.290444, 0.0, 2.05375], [2.614056, 2.9045, 2.05375], [1.307025, 1.597475, 4.312879], [4.211525, 1.307025, 3.902121], [1.597475, 4.501975, 4.312879], [4.501975, 4.211525, 3.902121], [-0.290444, 0.0, 6.16125], [3.194944, 2.9045, 6.16125], [0.0, 0.0, 0.0], [2.9045, 2.9045, 0.0], [0.0, 0.0, 4.1075], [2.9045, 2.9045, 4.1075], [2.9045, 0.0, 2.05375], [0.0, 2.9045, 2.05375], [2.9045, 0.0, 6.16125], [0.0, 2.9045, 6.16125]]}, "structure_after_relaxing_A": {"symbols": ["O", "O", "O", "O", "O", "O", "O", "O", "O", "O", "O", "O", "Zr", "Zr", "Zr", "Zr", "Ba", "Ca", "Ba", "Ca"], "cell": [[5.809, 0.0, 0.0], [0.0, 5.809, 0.0], [0.0, 0.0, 8.282108]], "positions": [[1.191501, 1.713078, 7.866074], [4.140334, 1.235813, 0.001243], [1.668666, 4.573187, 8.280864], [4.617499, 4.095922, 0.416034], [0.196374, 0.399529, 2.070527], [2.503555, 2.709875, 2.070527], [1.191501, 1.713078, 4.557087], [4.140334, 1.235813, 4.139811], [1.668666, 4.573187, 4.142297], [4.617499, 4.095922, 3.72502], [5.612626, -0.399529, 6.211581], [3.305445, 3.099125, 6.211581], [-0.0, -0.0, 0.0], [2.9045, 2.9045, 0.0], [-0.0, -0.0, 4.141054], [2.9045, 2.9045, 4.141054], [2.968113, -0.064253, 2.070527], [0.088815, 2.814548, 2.070527], [2.840887, 0.064253, 6.211581], [-0.088815, 2.994452, 6.211581]]}}, {"material": "BiYO₃", "is_an_ordered_model_of_an_alloy": false, "strains_along_the_cell_vectors_in_the_plane_percent": [-2.71, -2.71], "principal_strains_in_the_plane_percent": [-2.71, -2.71], "strain_along_the_growth_percent": 2.45, "mean_bonds_A": {"Y–O": 2.264}, "mean_B_O_B_angles_degrees": {"in the plane": 134.1, "across the plane": 136.2}, "electronic_permittivity_r2scan": 5.26, "share_of_exact_exchange": 0.19, "orbitals_of_the_edges_r2scan": {"valence": {"O 2p": 0.773, "Bi 6s": 0.202, "Bi 6p": 0.018}, "conduction": {"O 2s": 0.139, "O 2p": 0.145, "Y 4s": 0.008, "Y 5s": 0.033, "Y 4d": 0.159, "Bi 6p": 0.515}}, "gap_eV": {"r²SCAN": 3.136, "HSE06": 3.724, "dielectric-dependent hybrid": 4.024, "that hybrid with spin–orbit coupling": 3.593}, "structure_before_relaxing_A": {"symbols": ["O", "O", "O", "O", "O", "O", "O", "O", "O", "O", "O", "O", "Y", "Y", "Y", "Y", "Bi", "Bi", "Bi", "Bi"], "cell": [[5.809, 0.0, 0.0], [0.0, 5.809, 0.0], [0.0, 0.0, 8.584513]], "positions": [[1.307025, 1.597475, -0.21462], [4.211525, 1.307025, 0.21462], [1.597475, 4.501975, -0.21462], [4.501975, 4.211525, 0.21462], [0.290441, 0.0, 2.146128], [2.614059, 2.9045, 2.146128], [1.307025, 1.597475, 4.506876], [4.211525, 1.307025, 4.077637], [1.597475, 4.501975, 4.506876], [4.501975, 4.211525, 4.077637], [-0.290441, 0.0, 6.438384], [3.194941, 2.9045, 6.438384], [0.0, 0.0, 0.0], [2.9045, 2.9045, 0.0], [0.0, 0.0, 4.292256], [2.9045, 2.9045, 4.292256], [2.9045, 0.0, 2.146128], [0.0, 2.9045, 2.146128], [2.9045, 0.0, 6.438384], [0.0, 2.9045, 6.438384]]}, "structure_after_relaxing_A": {"symbols": ["O", "O", "O", "O", "O", "O", "O", "O", "O", "O", "O", "O", "Y", "Y", "Y", "Y", "Bi", "Bi", "Bi", "Bi"], "cell": [[5.809, 0.0, 0.0], [0.0, 5.809, 0.0], [0.0, 0.0, 8.650517]], "positions": [[0.997046, 1.875011, 8.0421], [3.901546, 1.029489, 0.608417], [1.907454, 4.779511, 8.0421], [4.811954, 3.933989, 0.608417], [0.833661, 0.247874, 2.162629], [2.070839, 3.152374, 2.162629], [0.997046, 1.875011, 4.933675], [3.901546, 1.029489, 3.716842], [1.907454, 4.779511, 4.933675], [4.811954, 3.933989, 3.716842], [4.975339, -0.247874, 6.487887], [3.738161, 2.656626, 6.487887], [0.0, -0.0, 0.0], [2.9045, 2.9045, 0.0], [-0.0, 0.0, 4.325258], [2.9045, 2.9045, 4.325258], [2.975376, -0.206727, 2.162629], [-0.070876, 2.697773, 2.162629], [2.833624, 0.206727, 6.487887], [0.070876, 3.111227, 6.487887]]}}], "superlattice": {"thicknesses_A": {"Ba₀.₅Ca₀.₅ZrO₃": 22.8, "BiYO₃": 28.1}, "atoms_held": [1, 3, 6, 8, 11, 14, 17, 20, 23, 26, 29, 31, 34, 36, 39, 42, 45, 48, 51, 53, 56, 59, 63, 66, 70, 73, 76, 79, 82, 85, 89, 92, 95, 98, 102, 105, 108, 111, 115, 118], "structure_before_relaxing_A": {"symbols": ["O", "O", "O", "O", "O", "O", "O", "O", "O", "O", "O", "O", "O", "O", "O", "O", "O", "O", "O", "O", "O", "O", "O", "O", "O", "O", "O", "O", "O", "O", "O", "O", "O", "Zr", "Zr", "Zr", "Zr", "Zr", "Zr", "Zr", "Zr", "Zr", "Zr", "Zr", "Ba", "Ba", "Ba", "Ca", "Ca", "Ca", "Ba", "Ba", "Ca", "Ca", "Ca", "O", "O", "O", "O", "O", "O", "O", "O", "O", "O", "O", "O", "O", "O", "O", "O", "O", "O", "O", "O", "O", "O", "O", "O", "O", "O", "O", "O", "O", "O", "O", "O", "O", "O", "O", "O", "O", "O", "O", "Y", "Y", "Y", "Y", "Y", "Y", "Y", "Y", "Y", "Y", "Y", "Y", "Y", "Bi", "Bi", "Bi", "Bi", "Bi", "Bi", "Bi", "Bi", "Bi", "Bi", "Bi", "Bi", "Bi"], "cell": [[5.809, 0.0, 0.0], [0.0, 5.809, 0.0], [0.0, 0.0, 50.889977]], "positions": [[1.191501, 1.713078, 50.473943], [1.191501, 1.713078, 7.866074], [1.191501, 1.713078, 16.148182], [4.140334, 1.235813, 8.283351], [4.140334, 1.235813, 16.565459], [1.668666, 4.573187, 50.888733], [1.668666, 4.573187, 8.280864], [1.668666, 4.573187, 16.562972], [4.617499, 4.095922, 8.698142], [4.617499, 4.095922, 16.98025], [0.196374, 0.399529, 2.070527], [0.196374, 0.399529, 10.352635], [0.196374, 0.399529, 18.634743], [2.503555, 2.709875, 2.070527], [2.503555, 2.709875, 10.352635], [2.503555, 2.709875, 18.634743], [1.191501, 1.713078, 4.557087], [1.191501, 1.713078, 12.839195], [1.191501, 1.713078, 21.121303], [4.140334, 1.235813, 4.139811], [4.140334, 1.235813, 12.421919], [4.140334, 1.235813, 20.704027], [1.668666, 4.573187, 4.142297], [1.668666, 4.573187, 12.424405], [1.668666, 4.573187, 20.706513], [4.617499, 4.095922, 3.72502], [4.617499, 4.095922, 12.007128], [4.617499, 4.095922, 20.289236], [5.612626, 5.409471, 6.211581], [5.612626, 5.409471, 14.493689], [3.305445, 3.099125, 6.211581], [3.305445, 3.099125, 14.493689], [3.305445, 3.099125, 22.775797], [0.0, 0.0, 0.0], [0.0, 0.0, 8.282108], [0.0, 0.0, 16.564216], [2.9045, 2.9045, 8.282108], [2.9045, 2.9045, 16.564216], [0.0, 0.0, 4.141054], [0.0, 0.0, 12.423162], [0.0, 0.0, 20.70527], [2.9045, 2.9045, 4.141054], [2.9045, 2.9045, 12.423162], [2.9045, 2.9045, 20.70527], [2.968113, 5.744747, 2.070527], [2.968113, 5.744747, 10.352635], [2.968113, 5.744747, 18.634743], [0.088815, 2.814548, 2.070527], [0.088815, 2.814548, 10.352635], [0.088815, 2.814548, 18.634743], [2.840887, 0.064253, 6.211581], [2.840887, 0.064253, 14.493689], [5.720185, 2.994452, 6.211581], [5.720185, 2.994452, 14.493689], [5.720185, 2.994452, 22.775797], [0.997046, 1.875011, 24.33001], [0.997046, 1.875011, 32.980526], [0.997046, 1.875011, 41.631044], [3.901546, 1.029489, 25.546843], [3.901546, 1.029489, 34.19736], [3.901546, 1.029489, 42.847877], [3.901546, 1.029489, 0.608417], [1.907454, 4.779511, 24.33001], [1.907454, 4.779511, 32.980526], [1.907454, 4.779511, 41.631044], [4.811954, 3.933989, 25.546843], [4.811954, 3.933989, 34.19736], [4.811954, 3.933989, 42.847877], [4.811954, 3.933989, 0.608417], [0.833661, 0.247874, 27.101055], [0.833661, 0.247874, 35.751572], [0.833661, 0.247874, 44.40209], [2.070839, 3.152374, 27.101055], [2.070839, 3.152374, 35.751572], [2.070839, 3.152374, 44.40209], [0.997046, 1.875011, 29.872102], [0.997046, 1.875011, 38.522618], [0.997046, 1.875011, 47.173136], [3.901546, 1.029489, 28.655268], [3.901546, 1.029489, 37.305786], [3.901546, 1.029489, 45.956302], [1.907454, 4.779511, 29.872102], [1.907454, 4.779511, 38.522618], [1.907454, 4.779511, 47.173136], [4.811954, 3.933989, 28.655268], [4.811954, 3.933989, 37.305786], [4.811954, 3.933989, 45.956302], [4.975339, 5.561126, 22.775796], [4.975339, 5.561126, 31.426314], [4.975339, 5.561126, 40.07683], [4.975339, 5.561126, 48.727348], [3.738161, 2.656626, 31.426314], [3.738161, 2.656626, 40.07683], [3.738161, 2.656626, 48.727348], [0.0, 0.0, 24.938426], [0.0, 0.0, 33.588944], [0.0, 0.0, 42.23946], [2.9045, 2.9045, 24.938426], [2.9045, 2.9045, 33.588944], [2.9045, 2.9045, 42.23946], [2.9045, 2.9045, 0.0], [0.0, 0.0, 29.263684], [0.0, 0.0, 37.914202], [0.0, 0.0, 46.564718], [2.9045, 2.9045, 29.263684], [2.9045, 2.9045, 37.914202], [2.9045, 2.9045, 46.564718], [2.975376, 5.602273, 27.101055], [2.975376, 5.602273, 35.751572], [2.975376, 5.602273, 44.40209], [5.738124, 2.697773, 27.101055], [5.738124, 2.697773, 35.751572], [5.738124, 2.697773, 44.40209], [2.833624, 0.206727, 22.775796], [2.833624, 0.206727, 31.426314], [2.833624, 0.206727, 40.07683], [2.833624, 0.206727, 48.727348], [0.070876, 3.111227, 31.426314], [0.070876, 3.111227, 40.07683], [0.070876, 3.111227, 48.727348]]}, "structure_after_relaxing_A": {"symbols": ["O", "O", "O", "O", "O", "O", "O", "O", "O", "O", "O", "O", "O", "O", "O", "O", "O", "O", "O", "O", "O", "O", "O", "O", "O", "O", "O", "O", "O", "O", "O", "O", "O", "Zr", "Zr", "Zr", "Zr", "Zr", "Zr", "Zr", "Zr", "Zr", "Zr", "Zr", "Ba", "Ba", "Ba", "Ca", "Ca", "Ca", "Ba", "Ba", "Ca", "Ca", "Ca", "O", "O", "O", "O", "O", "O", "O", "O", "O", "O", "O", "O", "O", "O", "O", "O", "O", "O", "O", "O", "O", "O", "O", "O", "O", "O", "O", "O", "O", "O", "O", "O", "O", "O", "O", "O", "O", "O", "O", "Y", "Y", "Y", "Y", "Y", "Y", "Y", "Y", "Y", "Y", "Y", "Y", "Y", "Bi", "Bi", "Bi", "Bi", "Bi", "Bi", "Bi", "Bi", "Bi", "Bi", "Bi", "Bi", "Bi"], "cell": [[5.809, 0.0, 0.0], [0.0, 5.809, 0.0], [0.0, 0.0, 50.889977]], "positions": [[1.112694, 1.672987, 50.289449], [1.191501, 1.713078, 7.866074], [1.176718, 1.714823, 16.171929], [4.140334, 1.235813, 8.283351], [4.15767, 1.255369, 16.680504], [1.823979, 4.760832, 50.382662], [1.668666, 4.573187, 8.280864], [1.682207, 4.581534, 16.485194], [4.617499, 4.095922, 8.698142], [4.60349, 4.087597, 16.960837], [0.252167, 0.34646, 2.033544], [0.196374, 0.399529, 10.352635], [0.327969, 0.271486, 18.624054], [2.415315, 2.805108, 2.103847], [2.503555, 2.709875, 10.352635], [2.413848, 2.845427, 18.670712], [1.146528, 1.723902, 4.541662], [1.191501, 1.713078, 12.839195], [1.380899, 1.587609, 21.168702], [4.129383, 1.245556, 4.045897], [4.140334, 1.235813, 12.421919], [4.298103, 1.328353, 20.358826], [1.633105, 4.570011, 4.204976], [1.668666, 4.573187, 12.424405], [1.737965, 4.571007, 21.130501], [4.577715, 4.113884, 3.762836], [4.617499, 4.095922, 12.007128], [4.700037, 4.092191, 20.212669], [5.584415, 5.433546, 6.210415], [5.612626, 5.409471, 14.493689], [3.305663, 3.072901, 6.214255], [3.305445, 3.099125, 14.493689], [3.658885, 2.731538, 22.71085], [-0.048285, -0.042596, -0.051479], [0.0, 0.0, 8.282108], [-0.005059, -0.044182, 16.582448], [2.9045, 2.9045, 8.282108], [2.866991, 2.900365, 16.585778], [-0.017904, -0.018373, 4.135209], [0.0, 0.0, 12.423162], [-0.026976, 0.002728, 20.737148], [2.873824, 2.896958, 4.133831], [2.9045, 2.9045, 12.423162], [3.048301, 2.929151, 20.748547], [2.928763, 5.69232, 2.066653], [2.968113, 5.744747, 10.352635], [2.930136, 5.714264, 18.650405], [0.074897, 2.745304, 2.262847], [0.088815, 2.814548, 10.352635], [-0.007967, 2.683353, 18.549237], [2.840854, 0.068969, 6.209193], [2.840887, 0.064253, 14.493689], [5.715092, 3.008753, 6.244119], [5.720185, 2.994452, 14.493689], [5.975579, 3.170161, 22.682771], [1.268907, 1.653359, 24.078105], [0.997046, 1.875011, 32.980526], [1.004137, 1.865959, 41.622216], [3.854245, 0.957944, 25.412145], [3.901546, 1.029489, 34.19736], [3.909544, 1.022927, 42.850509], [4.028323, 0.973845, 0.057129], [1.760168, 4.63508, 24.17819], [1.907454, 4.779511, 32.980526], [1.910144, 4.770385, 41.619297], [4.907777, 3.859552, 25.439707], [4.811954, 3.933989, 34.19736], [4.825107, 3.921749, 42.837919], [4.914142, 3.961522, 0.490371], [0.84486, 0.249478, 27.062647], [0.833661, 0.247874, 35.751572], [0.857929, 0.235134, 44.40868], [2.080849, 3.158396, 27.06097], [2.070839, 3.152374, 35.751572], [2.070873, 3.141844, 44.391832], [1.005099, 1.879038, 29.857284], [0.997046, 1.875011, 38.522618], [1.037326, 1.83078, 47.205302], [3.899881, 1.03488, 28.603874], [3.901546, 1.029489, 37.305786], [3.916939, 1.000991, 45.978044], [1.90866, 4.782281, 29.854003], [1.907454, 4.779511, 38.522618], [1.878412, 4.71533, 47.256358], [4.823665, 3.940709, 28.617357], [4.811954, 3.933989, 37.305786], [4.827137, 3.920406, 45.940654], [5.227584, 5.494787, 22.68592], [4.978007, 5.561739, 31.405897], [4.975339, 5.561126, 40.07683], [5.096049, 5.490612, 48.769804], [3.740369, 2.655626, 31.406946], [3.738161, 2.656626, 40.07683], [3.756065, 2.650142, 48.656313], [0.001095, 0.006009, 24.848636], [0.0, 0.0, 33.588944], [0.012774, -0.00748, 42.244277], [2.938107, 2.924193, 24.84315], [2.9045, 2.9045, 33.588944], [2.907713, 2.900911, 42.239852], [3.01748, 2.911486, -0.054129], [0.003522, 0.009673, 29.236282], [0.0, 0.0, 37.914202], [0.042895, -0.036226, 46.578937], [2.910452, 2.910425, 29.237787], [2.9045, 2.9045, 37.914202], [2.91029, 2.901441, 46.552734], [2.970406, 5.613769, 27.053886], [2.975376, 5.602273, 35.751572], [3.003692, 5.597626, 44.411665], [5.758975, 2.714933, 27.074014], [5.738124, 2.697773, 35.751572], [5.742165, 2.680666, 44.396321], [2.667509, 0.295724, 22.807116], [2.832376, 0.203896, 31.41966], [2.833624, 0.206727, 40.07683], [2.88432, 0.223019, 48.809879], [0.075805, 3.110493, 31.41922], [0.070876, 3.111227, 40.07683], [0.118154, 3.046268, 48.774151]]}}, "run_times": ["r²SCAN relaxation of a strained layer in the DFT code, 4 runs (20 atoms): 30 to 86 s each on 16 vCPUs (AMD EPYC, Intel Xeon).", "r²SCAN bands and permittivity of a strained layer in the DFT code, 2 runs (20 atoms): 125 to 129 s each on 16 vCPUs (Intel Xeon).", "r²SCAN, HSE06, dielectric-dependent hybrid and spin–orbit levels of a strained layer in the DFT code, 2 runs (20 atoms): 153 to 207 s each on 16 vCPUs (AMD EPYC, Intel Xeon).", "r²SCAN relaxation of the superlattice (120 atoms): 432 s on 16 vCPUs (Intel Xeon)."]}